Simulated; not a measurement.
{"formula": "InGeTaS5", "space_group": "P-1", "property": "surface energy and band edges", "of": {"face": "(1 0 2)", "termination": "GeS2, with S at 0.69 Å beneath it as cut"}, "method": {"name": "r²SCAN on a slab, with HSE06 for the band edges that are marked so", "program": "dft", "known_error": "In our tests on ten faces, ionisation energies were on average 0.4 eV off in HSE06 and 0.8 in r²SCAN, and up to 1.1 and 1.7 too low (MgO), and seven faces' affinities 0.3 and 0.4 eV off on average, and up to 0.9 and 1.2; the surface energy is untested."}, "notes": ["The band edges are the crystal's own, and leave out the face's states in the gap.", "Layers, chains or molecules can stay where the learned potential left them, with forces under the limit, so the outer atoms' moves are unsure.", "The cut parts a slightly buckled plane of atoms, and a face that ends in the whole plane can have very different values.", "The cut breaks 2.0 Ge–S (2.25 Å) bonds per nm², besides 1.0 In–In (3.62 Å) contacts, for the two new faces together.", "The slab is bare and stoichiometric. A learned potential (PET-OMat) chose its cut and starting positions, from which r²SCAN relaxed it, with its middle held. A reconstruction may have been missed.", "The values leave out spin–orbit coupling."], "caution": "The crystal's structure or ground state is in some doubt; see the notes after the results.", "structure": {"cell": {"a": 6.913, "b": 6.981, "c": 8.851, "alpha": 79.92, "beta": 73.06, "gamma": 76.56}, "sites": [["In", "2i", -0.0186, 0.4563, 0.2108], ["Ge", "2i", 0.2065, 0.9798, 0.8817], ["Ta", "2i", 0.4765, 0.7614, 0.4977], ["S", "2i", 0.1146, 0.9399, 0.1496], ["S", "2i", 0.2485, 0.0635, 0.4978], ["S", "2i", 0.2588, 0.5596, 0.4692], ["S", "2i", 0.3797, 0.2238, 0.7979], ["S", "2i", 0.3863, 0.6973, 0.7942]], "relaxed_in": "r²SCAN", "starting_structure": "a calculated one from the Open Quantum Materials Database", "slab": {"atoms": 80, "thickness_A": 20.2, "surface_cell": {"a": 6.98, "b": 14.08, "gamma": 96.8}}}, "values": {"surface_energy_J_per_m2": 0.16, "ionisation_energy_eV": 6.05, "electron_affinity_eV": 5.6, "ionisation_energy_hse06_eV": 6.26, "electron_affinity_hse06_eV": 5.48, "gap_at_face_eV": 0.3, "filled_surface_states_above_valence_top_eV": 0.15, "tensile_surface_stress_averaged_over_directions_N_per_m": -0.1, "outer_atoms_move_out_from_slab_middle_A": {"S": {"least": -0.12, "greatest": -0.02}, "Ge": -0.92}}, "ground_state": {"method": "r²SCAN", "program": "dft", "energy_above_hull_meV_per_atom": 97, "magnetic_order": "none"}, "notes_on_the_results": {"notes": ["Relaxing forms new Ge–S bonds of 2.34 Å in place of severed ones.", "The remaining notes are on the crystal's structure and ground state.", "The crystal's relaxation moved far from the starting structure.", "In r²SCAN, a gap as narrow as this crystal's is often half the real one, or less."]}, "run_times": {"this_property": ["The learned potential PET-OMat, first guess at the structure, which DFT may not use (16 atoms): 11 s on 4 vCPUs (AMD EPYC).", "The learned potential PET-OMat, screening and relaxations of candidate slabs, 3 runs (at most 128 atoms): from 94 s (1 face) to 9.1 min (16 faces) on 16 vCPUs (AMD EPYC), summing to 13 min.", "r²SCAN relaxation in a fixed cell, 6 runs (cell with vacuum): from 43 s (32 atoms, 12 k-points, 6 steps) to 84 s (48 atoms, 12 k-points, 8 steps) on 16 vCPUs, summing to 7.2 min.", "r²SCAN single point, 12 runs: from 7 s (16 atoms, 81 k-points) to 93 s (80 atoms, 10 k-points, cell with vacuum) on 16 vCPUs, summing to 6.8 min.", "r²SCAN single point with band energies, 5 runs: from 8 s (16 atoms, 60 k-points, bands at 1 k-point) to 2.0 min (80 atoms, 10 k-points, bands at 17 k-points, cell with vacuum) on 16 vCPUs, summing to 4.7 min.", "HSE06 single point with band energies (16 atoms, 48 k-points, bands at 1 k-point): 31 s on 32 vCPUs (Intel Xeon).", "HSE06 single point (16 atoms, 48 k-points): 18 s on 32 vCPUs (AMD EPYC).", "HSE06 single point, 3 runs (cell with vacuum): from 2.2 min (32 atoms, 6 k-points) to 6.2 min (48 atoms, 6 k-points) on 16 vCPUs (Intel Xeon), summing to 14 min.", "Together these used 13 vCPU-hours.", "These runs were for 3 cuts of its faces together."]}}